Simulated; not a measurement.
{"formula": "CsYMgSe3", "space_group": "Cmcm", "property": "relaxed structure and formation energy", "method": {"name": "r²SCAN+rVV10", "program": "our DFT code"}, "notes": ["A learned potential took the relaxation's first steps, and DFT finished it. No distortion of lower symmetry was looked for, except any that an order of spins or orbitals brings, so the crystal may be unstable against one.", "The hull is built from a list of measured and predicted phases of these elements, in the same method. Most of those were relaxed by a learned potential and then loosely by DFT, which in a few left the potential's cell as it was.", "In our tests the cohesive energies of 22 transition metals missed by 0.4 eV per atom on average, and a compound carries its elements' errors in proportion.", "A label such as Se1 counts that element's sites, in the structure's order.", "The formation energy is relative to bcc Cs, hcp Y (ferromagnetic in r²SCAN+rVV10, unlike the real metal; the moments lower that metal by about 40 meV per Y atom), hcp Mg and trigonal Se.", "Our list of phases has no other structure of this formula, so none was compared.", "The gap in r²SCAN+rVV10 is typically 20 to 30% too narrow, by our tests."], "structure": {"cell": {"a": 4.232, "b": 15.783, "c": 11.122}, "sites": [["Cs", "4c", 0, 0.2607, 0.25], ["Y", "4a", 0, 0, 0], ["Mg", "4c", 0, 0.5409, 0.25], ["Se", "4c", 0, 0.9468, 0.25], ["Se", "8f", 0, 0.381, 0.5522]], "relaxed_in": "r²SCAN+rVV10", "before_relaxation": {"source": "a calculated one from the Alexandria database", "space_group": "Cmcm", "cell": {"a": 4.279, "b": 16.29, "c": 11.23}, "sites": [["Cs", "4c", 0, 0.2584, 0.25], ["Y", "4a", 0, 0, 0], ["Mg", "4c", 0, 0.537, 0.25], ["Se", "4c", 0, 0.9448, 0.25], ["Se", "8f", 0, 0.3848, 0.5537]]}}, "values": {"formation_energy_eV_per_atom": -1.843, "energy_above_hull_meV_per_atom": 12, "cohesive_energy_eV_per_atom": 4.35, "band_gap_eV": 2.81, "gap_is_direct": false, "least_direct_gap_eV": 2.89, "density_g_per_cm3": 4.32, "volume_Å3_per_atom": 30.95, "magnetic_order": "none", "dimensions_of_bonding": 3, "is_polar": false, "nearest_neighbours_Å": {"Mg–Se": 2.52, "Y–Se": 2.89, "Cs–Se": 3.62}, "neighbours": {"Cs": "8 Se (2 at 3.62, 4 at 3.78 and 2 at 3.86 Å)", "Y": "6 Se (4 at 2.89 and 2 at 2.90 Å) [YSe₆ octahedron, angles 86 to 94°]", "Mg": "4 Se (2 at 2.52 and 2 at 2.59 Å) [MgSe₄ tetrahedron, angles 106 to 122°]", "Se1": "2 Mg at 2.59 Å (110° apart), 2 Y at 2.90 Å and 2 Cs at 3.62 Å", "Se2": "1 Mg at 2.52 Å, 2 Y at 2.89 Å and 3 Cs (2 at 3.78 and 1 at 3.86 Å)"}, "shortest_distances_of_other_pairs_Å": {"Y–Mg": 3.55}, "lowest_mixture_of_other_formulas": [{"formula": "CsYSe2", "space_group": "R-3m", "share_of_atoms": 0.667, "formation_energy_eV_per_atom": -2.045, "structure_is_by_analogy": true}, {"formula": "MgSe", "space_group": "Fm-3m", "share_of_atoms": 0.333, "formation_energy_eV_per_atom": -1.473, "structure_is_from": "the Materials Project"}], "energy_above_that_mixture_meV_per_atom": 12}, "repeats": [{"of": "relaxation and ground state", "report": ["VASP relaxed CsYMgSe₃ again in r²SCAN+rVV10, from our DFT code's structure but with its own starting spins, with VASP's own PAW files and energies of the elements. Our DFT code's values are in brackets.", "It has space group Cmcm, with a = 4.232 Å (4.232 Å), b = 15.794 Å (15.783 Å), c = 11.128 Å (11.122 Å), and no atom shifted by more than 0.003 Å within the cell.", "Formation energy: −1.844 eV per atom (−1.843).", "Volume: 30.99 Å³ per atom (30.95).", "Gap: 2.83 eV (2.81)."], "run_times": {"this_calculation": ["The learned potential PET-OMat, finite-difference Hessian to precondition DFT's relaxation (12 atoms): 9 s on 4 vCPUs (Intel Xeon)."]}}], "notes_on_the_results": {"notes": ["Through its 6 Se, Y shares edges with 2 Y and 4 Mg, and corners with 2 Y (Y–Se–Y 146°). Through its 4 Se, Mg shares edges with 4 Y, and corners with 2 Mg (Mg–Se–Mg 110°). That count leaves out Cs.", "No moments survive from a start with parallel spins.", "The band gap is indirect, from Γ to the zone-boundary point k = (0, 1, 0). The least direct gap lies at the zone-boundary point k = (0, 1, 0). Here k is in the reciprocal axes of the conventional cell."], "on_the_method": {"known_error": "On compounds with a large volume per atom in our tests, it missed measured formation enthalpies by 0.06 eV per atom and volumes by 1.7% on average. Its competing phases and elements may have used any of our builds. Put on one zero, their energies agreed within 0.13 meV per atom in nine of ten, but about one magnetic run in fifty ended in another state."}}, "run_times": {"relaxation_and_ground_state": ["The learned potential PET-MAD, first guess at the structure, which DFT may not use (12 atoms): 16 s on 4 vCPUs (AMD EPYC).", "Our DFT code, r²SCAN+rVV10 single point, 2 runs (12 atoms): 16 s (24 k-points, spin-polarised) and 21 s (120 k-points) on 4 vCPUs (Intel Xeon).", "Our DFT code, r²SCAN+rVV10 relaxation (12 atoms, 24 k-points, 6 steps): 23 s on 4 vCPUs (Intel Xeon).", "Our DFT code, r²SCAN+rVV10 single point with band energies (12 atoms, 24 k-points, bands at 49 k-points): 7 s on 16 vCPUs (AMD EPYC).", "Our DFT code, r²SCAN+rVV10 single point with band energies (12 atoms, 24 k-points, bands at 14 k-points): 11 s on 4 vCPUs (AMD EPYC).", "Together these used 7.7 vCPU-minutes."]}}